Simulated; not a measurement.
{"material": "amorphous Al₂O₃", "defect": "Pt in place of Al", "method": "These results are calculated by density functional theory, in the hybrid HSE06 unless a key names another functional. The film is modelled by 6 periodic cells, with no surface, which were chosen from 8 for a low energy and a wide gap. First the learned potential PET-MAD-S 1.6 quenched them from the melt at about 60 K/ps, with springs to keep hot anions from pairing. r²SCAN then aged each by keeping whichever of over 100 local disturbances lowered it, and r²SCAN+rVV10 relaxed it to zero stress. Plain r²SCAN then relaxed its atoms once more. Each site is a random Al atom of a cell. The film only relaxes about the defect, and isn't melted or annealed with it, so an impurity that was there during growth may be bonded otherwise. Our plane-wave PAW DFT code relaxed each charge at fixed volume and spin, first in r²SCAN (500 eV) from distorted starts and from the neighbouring charges' structures, and then in HSE06 (450 eV) from the best of those, at the k-point (¼, ¼, ¼), with Γ too for the band edges. Spin–orbit coupling and zero-point motion are left out. Charged cells have Kumagai and Oba's correction, and vertical levels that of Gake et al., both in our own code, with the film's dielectric constants from perturbation theory in r²SCAN, at Γ in one to three of its cells.", "known_error": "In our tests, mostly on vacancies, H and main-group guests in oxides and nitrides, a site's thermodynamic level in HSE06 moved by 0.05 eV in VASP at the same structures (root mean square), by 0.2 in a cell four times as large, and by 0.2 with 60% more starts, which moved a mean of six sites by 0.1. Most hardly moved, and a few by 1 eV or more. Those starts moved HSE06's vertical levels by 0.4 eV, and formation energies in both HSE06 and r²SCAN by 0.2, apart from two sites in Si₃N₄. Where we compared them, HSE06's gaps of such cells lay from about 1.5 eV under measured ones (SiO₂ and AlN) to about 1 over (Nb₂O₅), so whether a level near an edge is in a real film's gap isn't settled.", "check_against_measurements": "In HSE06, eleven vertical levels in amorphous oxides were 0.9 eV from measured absorption, photoemission and detrapping energies (root mean square), which misses our bar of 0.6, though an absorption also has the attraction that these leave out. The error in a change was 1.2 eV, against 2.1 for predicting none. HSE06's thermodynamic levels in two silicate glasses failed against redox potentials in melts: under 80% of pairs were in order, and changes were worse than predicting none. A melt compensates each charge and these cells don't, and the errors follow the defect's charge, by about 1 eV for each unit.", "definitions": "A level is the Fermi level at which two relaxed charges are equal in energy, whatever barrier lies between them. A vertical level keeps the atoms of its first charge, and has no attraction between electron and hole. Each method's edges are its own highest filled and lowest empty levels of the same cell with nothing added. They can be tail states, and they and the film's own traps can lie on the miscoordinated atoms that a fast quench leaves. U is the level at which a charge gains an electron less that at which it loses one. It is given only at sites where every carrier is on or beside the defect, and the spin on the Pt changes in both steps with no bond between anions made or broken, so its mean needn't be the difference of the mean levels. A carrier counts as spread if under about half of it lies in a sphere of 15 atoms' volume. So small a cell can't hold a shallow, hydrogen-like state. A state with no unpaired electron is spin-restricted. Each method has its own state of each charge, which is the lowest that it found, except that one with a spread carrier has to be 0.7 eV lower to count, and one with a carrier trapped elsewhere 0.5 eV. Charges that weren't tried can be lower, as the film itself can trap further carriers. A bond is any contact within 0.45 Å of the covalent radii's sum that no third atom bridges at over 80°. Formation energies have the Fermi level at the method's own valence edge, and exchange atoms with fcc Pt and fcc Al. They leave out what the glass itself gained, where undoing the defect shows a gain. If the Pt held all the change, its formal valence would be the charge plus 3.", "charges_tried": ["+1", "0", "−1", "−2", "−3"], "sites": 6, "levels": [{"charges": "+1/0", "above_valence_edge_in_hse06_ev": {"mean": 1.69, "standard_deviation": 0.58, "sites": 6}, "below_conduction_edge_in_hse06_ev": {"mean": 3.78, "standard_deviation": 0.59, "sites": 6}, "above_valence_edge_by_site_in_hse06_ev": [2.19, 1.25, 2.06, 0.78, 1.63, 2.2], "above_valence_edge_in_r2scan_ev": {"mean": 0.94, "standard_deviation": 0.51, "sites": 6}}, {"charges": "0/−1", "above_valence_edge_in_hse06_ev": {"mean": 2.48, "standard_deviation": 0.41, "sites": 6}, "below_conduction_edge_in_hse06_ev": {"mean": 2.99, "standard_deviation": 0.39, "sites": 6}, "above_valence_edge_by_site_in_hse06_ev": [3.03, 2.51, 2.43, 1.87, 2.21, 2.81], "above_valence_edge_in_r2scan_ev": {"mean": 1.73, "standard_deviation": 0.41, "sites": 6}}, {"charges": "−1/−2", "above_valence_edge_in_hse06_ev": {"mean": 4.37, "standard_deviation": 0.62, "sites": 6}, "below_conduction_edge_in_hse06_ev": {"mean": 1.1, "standard_deviation": 0.55, "sites": 6}, "above_valence_edge_by_site_in_hse06_ev": [5.25, 4.89, 3.89, 3.69, 4.0, 4.49], "above_valence_edge_in_r2scan_ev": {"mean": 3.42, "standard_deviation": 0.61, "sites": 6}}, {"charges": "−2/−3", "above_valence_edge_in_hse06_ev": {"mean": 4.13, "standard_deviation": 0.36, "sites": 6}, "below_conduction_edge_in_hse06_ev": {"mean": 1.33, "standard_deviation": 0.26, "sites": 6}, "above_valence_edge_by_site_in_hse06_ev": [4.65, 4.04, 4.42, 4.01, 3.62, 4.04], "above_valence_edge_in_r2scan_ev": {"mean": 3.22, "standard_deviation": 0.38, "sites": 6}}, {"charges": "−1/−3", "above_valence_edge_in_hse06_ev": {"mean": 4.25, "standard_deviation": 0.42, "sites": 6}, "below_conduction_edge_in_hse06_ev": {"mean": 1.21, "standard_deviation": 0.33, "sites": 6}, "above_valence_edge_by_site_in_hse06_ev": [4.95, 4.46, 4.15, 3.85, 3.81, 4.26], "above_valence_edge_in_r2scan_ev": {"mean": 3.32, "standard_deviation": 0.41, "sites": 6}}], "vertical_levels": [{"from_charge": "+1", "to_charge": "0", "above_valence_edge_in_hse06_ev": {"mean": 3.78, "standard_deviation": 1.13, "sites": 6}, "below_conduction_edge_in_hse06_ev": {"mean": 1.69, "standard_deviation": 1.1, "sites": 6}, "above_valence_edge_by_site_in_hse06_ev": [5.04, 2.88, 4.58, 2.13, 3.53, 4.5]}, {"from_charge": "0", "to_charge": "+1", "above_valence_edge_in_hse06_ev": {"mean": 0.11, "standard_deviation": 0.27, "sites": 6}, "below_conduction_edge_in_hse06_ev": {"mean": 5.36, "standard_deviation": 0.25, "sites": 6}, "above_valence_edge_by_site_in_hse06_ev": [0.42, 0.16, 0.2, -0.35, -0.07, 0.28], "notes_on_hse06": ["At 2 of the 6 sites it lies within the valence band."]}, {"from_charge": "0", "to_charge": "−1", "above_valence_edge_in_hse06_ev": {"mean": 4.11, "standard_deviation": 0.43, "sites": 6}, "below_conduction_edge_in_hse06_ev": {"mean": 1.35, "standard_deviation": 0.41, "sites": 6}, "above_valence_edge_by_site_in_hse06_ev": [4.69, 4.05, 4.1, 3.37, 4.16, 4.3]}, {"from_charge": "−1", "to_charge": "0", "above_valence_edge_in_hse06_ev": {"mean": 0.96, "standard_deviation": 0.43, "sites": 6}, "below_conduction_edge_in_hse06_ev": {"mean": 4.5, "standard_deviation": 0.44, "sites": 6}, "above_valence_edge_by_site_in_hse06_ev": [1.04, 1.1, 1.19, 0.62, 0.31, 1.52]}, {"from_charge": "−1", "to_charge": "−2", "above_valence_edge_in_hse06_ev": {"mean": 5.82, "standard_deviation": 0.19, "sites": 2}, "below_conduction_edge_in_hse06_ev": {"mean": -0.44, "standard_deviation": 0.27, "sites": 2}, "above_valence_edge_by_site_in_hse06_ev": [null, null, null, 5.69, 5.95, null], "notes_on_hse06": ["At 4 of the 6 sites there is no value, as a carrier lay away from the defect, the orbital nearest the gap wasn't the defect's, the changed state wasn't found on it, or a calculation failed. The mean leaves such sites out.", "At 2 of the 6 sites it lies within the conduction band."]}, {"from_charge": "−2", "to_charge": "−1", "above_valence_edge_in_hse06_ev": {"mean": 2.27, "standard_deviation": 0.49, "sites": 6}, "below_conduction_edge_in_hse06_ev": {"mean": 3.2, "standard_deviation": 0.48, "sites": 6}, "above_valence_edge_by_site_in_hse06_ev": [2.96, 1.76, 2.28, 1.88, 1.98, 2.73]}, {"from_charge": "−2", "to_charge": "−3", "above_valence_edge_in_hse06_ev": {"mean": 6.19, "standard_deviation": 0.35, "sites": 6}, "below_conduction_edge_in_hse06_ev": {"mean": -0.73, "standard_deviation": 0.37, "sites": 6}, "above_valence_edge_by_site_in_hse06_ev": [6.6, 5.85, 6.07, 6.06, 5.91, 6.65], "notes_on_hse06": ["At all 6 sites it lies within the conduction band."]}, {"from_charge": "−3", "to_charge": "−2", "above_valence_edge_in_hse06_ev": {"mean": 2.54, "standard_deviation": 0.55, "sites": 6}, "below_conduction_edge_in_hse06_ev": {"mean": 2.92, "standard_deviation": 0.45, "sites": 6}, "above_valence_edge_by_site_in_hse06_ev": [3.03, 2.57, 3.15, 2.43, 1.61, 2.45]}], "u_by_charge_in_hse06_ev": {"0": {"mean": 0.79, "standard_deviation": 0.34, "sites": 6}, "−1": {"mean": 1.89, "standard_deviation": 0.35, "sites": 6}, "−2": {"mean": -0.24, "standard_deviation": 0.54, "sites": 6}}, "states_in_hse06": [{"charge": "+1", "sites_by_where_its_carriers_lie": {"on or beside the defect": 6}, "sites_where_it_is_the_lowest_of_the_charges_tried_somewhere_in_the_gap": 6, "sites_by_unpaired_electrons": {"0": 6}, "bonds_of_the_added_Pt": {"O": {"mean_number": 5.5, "mean_length_angstrom": 1.99}}, "formation_energy_in_r2scan_ev": {"mean": 7.81, "standard_deviation": 0.39, "sites": 6}}, {"charge": "0", "sites_by_where_its_carriers_lie": {"on or beside the defect": 6}, "sites_where_it_is_the_lowest_of_the_charges_tried_somewhere_in_the_gap": 6, "sites_by_unpaired_electrons": {"1": 6}, "sites_by_element_with_most_spin": {"Pt": 6}, "spin_on_the_added_Pt_where_the_state_has_unpaired_electrons": {"mean": 0.67, "standard_deviation": 0.02, "sites": 6}, "bonds_of_the_added_Pt": {"O": {"mean_number": 5.0, "mean_length_angstrom": 2.05}}, "formation_energy_in_r2scan_ev": {"mean": 8.74, "standard_deviation": 0.73, "sites": 6}}, {"charge": "−1", "sites_by_where_its_carriers_lie": {"on or beside the defect": 6}, "sites_where_it_is_the_lowest_of_the_charges_tried_somewhere_in_the_gap": 6, "sites_by_unpaired_electrons": {"0": 6}, "bonds_of_the_added_Pt": {"O": {"mean_number": 4.0, "mean_length_angstrom": 2.03}}, "formation_energy_in_r2scan_ev": {"mean": 10.47, "standard_deviation": 1.09, "sites": 6}}, {"charge": "−2", "sites_by_where_its_carriers_lie": {"on or beside the defect": 6}, "sites_where_it_is_the_lowest_of_the_charges_tried_somewhere_in_the_gap": 2, "sites_by_unpaired_electrons": {"1": 6}, "sites_by_element_with_most_spin": {"Pt": 6}, "spin_on_the_added_Pt_where_the_state_has_unpaired_electrons": {"mean": 0.68, "standard_deviation": 0.06, "sites": 6}, "bonds_of_the_added_Pt": {"O": {"mean_number": 3.0, "mean_length_angstrom": 2.1}, "Al": {"mean_number": 0.2, "mean_length_angstrom": 2.51}}, "formation_energy_in_r2scan_ev": {"mean": 13.89, "standard_deviation": 1.56, "sites": 6}}, {"charge": "−3", "sites_by_where_its_carriers_lie": {"on or beside the defect": 6}, "sites_where_it_is_the_lowest_of_the_charges_tried_somewhere_in_the_gap": 6, "sites_by_unpaired_electrons": {"0": 6}, "bonds_of_the_added_Pt": {"O": {"mean_number": 2.3, "mean_length_angstrom": 2.06}, "Al": {"mean_number": 1.3, "mean_length_angstrom": 2.48}}, "formation_energy_in_r2scan_ev": {"mean": 17.11, "standard_deviation": 1.72, "sites": 6}}], "film": {"cells": 6, "atoms_in_a_cell": {"Al": 44, "O": 66}, "atoms_of_all_its_cells_by_number_of_bonds_in_r2scan": {"Al": {"4": 123, "5": 122, "6": 19}, "O": {"2": 13, "3": 342, "4": 41}}, "density_in_r2scan_rvv10_g_per_cm3": 3.18, "static_dielectric_constant_in_r2scan": 7.95, "electronic_dielectric_constant_in_r2scan": 2.79, "gap_in_hse06_ev": 5.46, "gap_in_r2scan_ev": 4.36, "cells_found_to_trap_one_hole_stably_with_nothing_added_in_hse06": "6 of 6", "level_of_that_hole_above_valence_edge_in_hse06_ev": {"mean": 0.62, "standard_deviation": 0.25, "sites": 6}, "cells_found_to_trap_one_electron_stably_with_nothing_added_in_hse06": "0 of 6"}, "run_times": ["a batch of r²SCAN relaxations in our DFT code, 147 runs (110 atoms): 11 to 490 s each on 16 vCPUs (AMD EPYC).", "a batch of r²SCAN single points in our DFT code, 6 runs (110 atoms): 9 to 12 s each on 16 vCPUs (AMD EPYC).", "a batch of HSE06 relaxations in our DFT code, 47 runs (110 atoms): 41 to 628 s each on 16 vCPUs (AMD EPYC).", "a batch of HSE06 single points in our DFT code, 12 runs (110 atoms): 19 to 1,155 s each on 16 vCPUs (AMD EPYC)."]}